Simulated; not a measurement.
{"formula": "ZrRh3", "space_group": "Pm-3m", "property": "sound speeds, the Debye temperature, and rough estimates of the thermal conductivity", "method": {"name": "Christoffel's equation for sound, starting from the crystal as relaxed in rev-vdW-DF2", "program": "VASP 6.6.1", "run_in": "rev-vdW-DF2", "by_quantity": ["Debye temperature, longitudinal speed of sound, transverse speed of sound: rev-vdW-DF2, from the elastic constants"], "in_general": "The elastic constants, from strained cells in the ground state's own method, give the speeds and the Debye temperature. Cahill's model gives the conductivity of a glass, and Slack's formula a rough one for the crystal, with no scattering calculated and the anharmonicity guessed from Poisson's ratio. In our test on 51 measured crystals, with r²SCAN's elastic constants, Slack's was typically off by a factor of 2.6, either way. The ground state's own program gives the stresses. Our own scripts fit the elastic constants to them, and apply the published formulas."}, "values": {"longitudinal_sound_speed_of_a_polycrystal_in_km/s": 5.92, "shear_sound_speed_of_a_polycrystal_in_km/s": 3.29, "Debye_mean_of_the_sound_speeds_in_km/s": 3.64, "highest_sound_speed_in_any_direction_in_km/s": 6.24, "lowest_sound_speed_in_any_direction_in_km/s": 2.76, "acoustic_impedance_of_a_polycrystal_in_MRayl": 64.6, "Debye_temperature_from_the_elastic_constants_in_K": 438, "least_lattice_thermal_conductivity_at_300_K_by_Cahill's_model_in_W/(m_K)": 0.99, "lattice_thermal_conductivity_at_300_K_by_Slack's_formula_in_W/(m_K)": null}, "structure": {"cell": {"a": 3.933}, "sites": [["Zr", "1a", 0, 0, 0], ["Rh", "3c", 0, 0.5, 0.5]], "relaxed_in": "rev-vdW-DF2", "starting_structure": "a measured one from the Crystallography Open Database"}, "notes_on_the_results": {"notes": ["Sound, from the elastic constants by VASP's rev-vdW-DF2: in a polycrystal 5.92 km/s lengthwise and 3.29 in shear, from a bulk modulus of 225 GPa, a shear modulus of 118 GPa and a density of 10.92 g/cm³. Its acoustic impedance is 64.6 MRayl.", "The three waves' speeds in km/s are 5.55, 3.71 and 3.71 along a. Over all directions they range from 2.76 to 6.24.", "Debye temperature: 438 K, from a mean speed of 3.64 km/s, which is over the single crystal's directions and weights the slowest waves most.", "Cahill's model gives 0.99 W/(m K) at 300 K for the conductivity that its lattice would have as a glass, which is roughly the least that it could have.", "In rev-vdW-DF2 it is a metal, whose electrons carry and scatter heat, so Slack's estimate is left out."]}, "run_times": {"this_calculation": ["The learned potential PET-OMat, finite-difference Hessian to precondition DFT's relaxation, 2 runs (4 atoms): 1 s each on 4 vCPUs (Intel Xeon).", "VASP, rev-vdW-DF2 relaxation in a fixed cell for the elastic constants, 2 runs (4 atoms, 19×19×19 k-mesh, 1 step): 5.0 to 6.0 min each on 16 vCPUs.", "Together these used 2.9 vCPU-hours."]}}